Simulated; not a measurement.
{"formula": "PdO", "space_group": "P4_2/mmc", "property": "lattice thermal conductivity", "of": {"temperature_K": 600}, "method": {"name": "the phonons' Boltzmann equation with three-phonon, four-phonon and isotope scattering but none by electrons, and wave-like tunnelling between branches, on forces from r²SCAN", "program": "The DFT code, phono3py 4.13 and FourPhonon 1.3, with our own scripts for the force constants", "known_error": "In our test on six metals, against the lattice's part in published calculations that have the electrons' scattering, three came within 15% and three were about 2 to 4 times too high, and four carbides and nitrides that we checked for their high values were 4 to 9 times too high."}, "notes": ["The conductivity is a mean over directions, for the perfect lattice as it is at 0 K, whether or not that survives to this temperature.", "The force constants were fitted to the forces in 96 randomly displaced supercells, without the long-range forces of Born charges, which need a gap.", "In r²SCAN the crystal has no gap, or one of under 0.1 eV. Heat that electrons carry, which is most of a good metal's, is left out, and so is their scattering of phonons. In our test, InAs, InSb and black phosphorus, whose calculated gaps are under 0.1 eV, came within 13% of their measured conductivities. Cu, TiC and θ-TaN came within 15% of the lattice's part in published calculations that have that scattering, but W was 4 times as high. Al was about 2 to 3.5 times as high as published even without it. TiN, HfN, TaC and NbC, which were checked for their high values, were 4 to 9 times as high as published lattice parts.", "The strongest bonds set the cubic forces' share, which says little of a loosely held atom.", "The carriers' medians are weighted by the heat that each mode carries, and that of the free path needn't be the product of the other two. These medians follow whichever modes still carry the heat, so more scattering can raise them.", "Branches are counted from the lowest at each wavevector.", "The phonons' mesh has 3,971 wavevectors, and a listed mode's share of the heat is that of all its equivalent wavevectors together. The modes nearest Γ also stand for the longer waves that the mesh misses, so their shares, and those of the lowest frequencies, depend on the mesh. The four-phonon rates are sampled at random, so the lifetime and share of a mode that is scattered mostly that way can be far off.", "The grains' walls are taken to scatter every phonon. The values by axis within one grain include tunnelling.", "The heat capacity and the diffusivity too are the vibrations' alone.", "The supercells' electrons are smeared by 0.2 eV, which weakens any anomaly that comes from the Fermi surface.", "Wavevectors q are in the reciprocal axes of the conventional cell."], "caution": "The crystal's structure or ground state is in some doubt; see the notes after the results.", "structure": {"cell": {"a": 3.054, "c": 5.365}, "sites": [["Pd", "2c", 0, 0.5, 0], ["O", "2e", 0, 0, 0.25]], "relaxed_in": "r²SCAN", "starting_structure": "a calculated one from the Open Quantum Materials Database"}, "values": {"conductivity_W_per_m_K": 37, "conductivity_by_axis_W_per_m_K": {"a": 37, "b": 37, "c": 36}, "isotopically_pure_conductivity_W_per_m_K": 40, "conductivity_in_100_nm_grains_W_per_m_K": 23, "conductivity_by_axis_within_one_100_nm_grain_W_per_m_K": {"a": 24, "b": 24, "c": 22}, "frequency_below_which_heat_is_carried_in_100_nm_grains_cm-1": {"50%": 130, "90%": 237}, "percent_of_heat_by_the_lowest_three_branches_in_100_nm_grains": 61, "lattice_thermal_diffusivity_mm2_per_s": 12, "isochoric_heat_capacity_MJ_per_m3_K": 3.08, "heat_carriers": {"median_free_path_nm": 49, "median_speed_km_per_s": 3.0, "median_lifetime_ps": 13, "percent_of_heat_capacity_that_carries_half_the_heat": 5.1}, "frequency_below_which_heat_is_carried_cm-1": {"50%": 106, "90%": 214}, "percent_of_heat_by_frequency_cm-1": {"0 to 50": 19, "50 to 100": 28, "100 to 150": 21, "150 to 200": 19, "200 to 250": 8, "250 to 300": 1, "over 300": 4}, "percent_of_heat_by_branch": {"1": 28, "2": 20, "3": 22, "4": 9, "5": 14, "6": 4, "7 to 12": 4}, "modes_that_carry_the_most_heat": [{"branch": 2, "at": "q = (1/19, 0, 0)", "equivalent_wavevectors": 4, "frequency_cm-1": 11, "speed_km_per_s": 1.9, "lifetime_ps": 1200, "percent_of_heat": 1.8}, {"branch": 3, "at": "q = (1/19, 0, 1/11)", "equivalent_wavevectors": 8, "frequency_cm-1": 45, "speed_km_per_s": 5.8, "lifetime_ps": 54, "percent_of_heat": 1.4}, {"branch": 3, "at": "q = (1/19, 0, 0)", "equivalent_wavevectors": 4, "frequency_cm-1": 31, "speed_km_per_s": 5.2, "lifetime_ps": 96, "percent_of_heat": 1.2}, {"branch": 3, "at": "q = (0, 0, 1/11)", "equivalent_wavevectors": 2, "frequency_cm-1": 37, "speed_km_per_s": 6.6, "lifetime_ps": 110, "percent_of_heat": 1.0}, {"branch": 3, "at": "q = (1/19, 1/19, 1/11)", "equivalent_wavevectors": 8, "frequency_cm-1": 51, "speed_km_per_s": 5.4, "lifetime_ps": 50, "percent_of_heat": 1.0}, {"branch": 1, "at": "q = (1/19, 0, 1/11)", "equivalent_wavevectors": 8, "frequency_cm-1": 15, "speed_km_per_s": 2.0, "lifetime_ps": 280, "percent_of_heat": 0.9}, {"branch": 3, "at": "q = (1/19, 1/19, 0)", "equivalent_wavevectors": 4, "frequency_cm-1": 38, "speed_km_per_s": 4.6, "lifetime_ps": 97, "percent_of_heat": 0.8}, {"branch": 3, "at": "q = (2/19, 1/19, 1/11)", "equivalent_wavevectors": 16, "frequency_cm-1": 69, "speed_km_per_s": 4.9, "lifetime_ps": 27, "percent_of_heat": 0.7}], "heat_capacity_weighted_anharmonic_linewidth_percent_of_frequency": 0.82, "cubic_forces_at_classical_thermal_displacements_percent_of_harmonic": 20, "four_phonon_percent_of_heat_carrying_phonons_scattering": 18, "tunnelling_percent_of_conductivity": 0}, "ground_state": {"method": "r²SCAN", "program": "dft", "energy_above_hull_meV_per_atom": 0, "magnetic_order": "none"}, "notes_on_the_results": {"notes": ["The conductivity would be 27% higher without four-phonon scattering, and 6% lower in the relaxation-time approximation.", "Our own correction for the longest sound waves, which phono3py's mesh samples poorly, gives 4% of the conductivity.", "By the fitted force constants, the lowest optical mode at Γ is 156 cm⁻¹, moving the atoms mostly perpendicular to c, with 98% of its kinetic energy on Pd; and the lowest mode of the waves that double the cell, at Z, is 55 cm⁻¹, moving the atoms mostly perpendicular to c, with 80% of its kinetic energy on Pd and 20% on O. A mode can be low because its atoms are heavy, so these shares needn't show which atom is held most loosely.", "A separate calculation of its harmonic spectrum, by frozen waves, found no imaginary mode at its own wavevectors.", "The remaining notes are on the crystal's structure and ground state.", "The crystal's relaxation began in space group C2/c with 4 atoms in the primitive cell, and ended within 0.03 Å of the higher symmetry of space group P4_2/mmc.", "The ground state's bands, in r²SCAN, touch or overlap only slightly, and that functional can close a real gap."]}, "run_times": {"this_property": ["Drawing of randomly displaced supercells: 1 s on 4 vCPUs (Intel Xeon).", "r²SCAN single point, 88 runs: from 7 s (20 atoms, 4×4×4 k-mesh) to 63 s (32 atoms, 120 k-points) on 16 vCPUs, summing to 25 min.", "r²SCAN single point, 12 runs (16 atoms): from 14 s (4×4×4 k-mesh) to 29 s (96 k-points) on 4 vCPUs (Intel Xeon), summing to 4.2 min.", "phono3py and FourPhonon, phonon Boltzmann transport with three-phonon scattering and randomly sampled four-phonon processes, after a fit of force constants to given forces (4 atoms, 3,971 three-phonon q-points): 2.6 min on 16 vCPUs (Intel Xeon).", "Together these used 7.7 vCPU-hours."]}}